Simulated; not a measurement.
{"material": "I4/mmm TaNi₂(110) on R-3m Bi₃Se₄(0001)", "family": "joints between two conductors", "design": {"substrate": "Bi3Se4", "film": "TaNi2", "fit": 1}, "method": "One abrupt interface between two stoichiometric slabs in vacuum, at 0 K, with the film strained to the substrate. Indices are on the axes of each space group's standard setting. Each crystal was relaxed beforehand in r²SCAN+rVV10 in VASP. The learned potential PET-MAD ranked its faces and endings, and with D3 chose the arrangement, and but for magnetic metals and some other magnets set the film's thinning and inner displacements and each slab's far face, which DFT holds as they are. r²SCAN+rVV10 in our DFT code (PAW, 480 eV, dipole correction) relaxed up to 6 Å on each side of the interface, and the same atoms of each slab alone, for up to three pairs of endings. The values are those of the pair with the highest work of separation less the cost of its two cuts, which is the potential's less what the bare slabs gain in DFT.", "check_against_measurements": {"summary": "The works were compared with published values for 30 pairs. The 6 pairs of solid elements, whose values rest on estimated surface energies, were 0.27 J/m² off (root mean square), but the 24 of a metal on a carbide, nitride or boride, mostly measured as liquid drops and then raised by 28% (the median by which the solid metals' calculated surface energies exceed their liquids' measured surface tensions), were 1.3 J/m² too high on average, and their differences hardly beat predicting none (1.15 against 1.26 J/m²). The work functions of 41 faces, nearly all of elements, were 0.31 eV off, and 0.11 eV too low on average. Works between other compounds, and the distance, are unchecked. About a fifth of the library was added after this comparison: most of its magnets, ordered alloys and semimetals, every crystal of over 24 atoms, and those with Pr, Nd or a noble gas.", "properties": {"work of separation": {"bar": "missed, with an error in a change of 1.18 J/m², against a bar of 0.45 and 1.44 for predicting no change", "least_change_taken_as_resolved": "1.45 J/m²"}, "contact potential": {"bar": "missed, with an error in a change of 0.41 eV, against a bar of 0.30 and 0.82 for predicting no change", "least_change_taken_as_resolved": "0.45 eV"}}}, "warnings": ["Nothing tests how far the two crystals would react in time, or whether this interface could be grown. Other faces, endings or oxygen contents can give very different values."], "caution": "Some of these results are doubtful; see the notes after them.", "substrate": {"formula": "Bi3Se4", "space_group": "R-3m", "lattice_lengths_A": [4.327, 4.327, 37.874], "face": "(0001)", "cells_in_the_ending": 1, "outer_planes_before_relaxing": "Se, Bi at 1.4 Å", "on_the_relaxed_bare_face": "each element's outermost atom lies at a depth of 0.0 Å for Se and 1.4 Å for Bi", "bare_work_function_eV": 4.76}, "film": {"formula": "TaNi2", "space_group": "I4/mmm", "lattice_lengths_A": [3.135, 3.135, 7.807], "face": "(110)", "cells_in_the_ending": 1, "outer_planes_before_relaxing": "TaNi₂, TaNi₂ at 2.2 Å", "on_the_relaxed_bare_face": "each element's outermost atom lies at a depth of 0.0 Å for Ta and 0.1 Å for Ni", "note": "The lattice lengths are the unstrained crystal's, and the bare levels the strained film's.", "bare_work_function_eV": 4.87}, "fit": "1 cell of TaNi₂(110) on 1 of Bi₃Se₄(0001), with [1-11] along [1-210], in 16.2 Å² and 25 atoms; the film is strained by −2.4% and −4.0% in the plane and +2.2% along its normal", "values": {"work_of_separation_J_per_m2": 1.72, "shortest_distance_across_A": 2.42, "contact_potential_eV": 0.12}, "standard_errors": {}, "definitions": {"work_of_separation_J_per_m2": "The energy to part the interface into two relaxed slabs, with the film still strained.", "shortest_distance_across_A": "The shortest distance between an atom of the substrate and one of the film.", "contact_potential_eV": "The film's work function less the substrate's, on the bare faces that join."}, "search": ["the learned potential PET-MAD, with D3's dispersion, relaxed 32 placings, and has a work of separation of 1.75 J/m² for this one", "Bi₃Se₄ ends, before relaxing and in one cell of its face, in Se, Bi at 1.4 Å", "TaNi₂ ends, before relaxing and in one cell of its face, in TaNi₂, TaNi₂ at 2.2 Å"], "other_endings": [], "bonding": "shortest distance across 2.42 Å (Ni–Se, the film's atom first); contacts within 1.17 times their covalent radii and 0.7 Å of both atoms' shortest: Ni–Se 12.3 per nm² at 2.42–2.44 Å, Ta–Se 12.3 per nm² at 2.80 Å", "structure": {"cell_A": [[4.327, 0.0, 0.0], [-2.164, 3.747, 0.0], [0.0, 0.0, 38.4]], "symbols": "Se Bi Se Bi Se Bi Se Ta Ni Ni Ta Ni Ni Ta Ni Ni Ta Ni Ni Ta Ni Ni Ta Ni Ni", "substrate_atoms": 7, "positions_from_the_learned_potential_A": [[4.33, 0.0, 7.26], [0.0, 2.5, 8.66], [2.16, 1.25, 10.64], [0.0, 0.0, 12.27], [-0.01, 2.44, 13.86], [2.17, 2.31, 15.96], [0.0, 2.24, 17.99], [1.98, 1.95, 31.14], [-0.17, 0.69, 31.04], [-0.2, 3.2, 31.04], [0.9, 0.07, 28.86], [0.91, 2.56, 28.91], [3.05, 1.32, 28.91], [1.98, 1.94, 26.63], [-0.18, 0.69, 26.63], [-0.18, 3.2, 26.63], [0.9, 0.08, 24.37], [0.9, 2.58, 24.39], [3.08, 1.33, 24.38], [1.97, 1.93, 22.17], [-0.19, 0.65, 22.04], [-0.22, 3.17, 22.09], [1.03, 0.34, 19.74], [1.08, 2.9, 20.03], [3.18, 1.61, 20.03]], "relaxed_positions_A": [[4.33, 0.0, 7.26], [0.0, 2.5, 8.66], [2.16, 1.25, 10.64], [0.0, 0.0, 12.27], [0.02, 2.41, 13.85], [2.15, 2.35, 16.02], [0.01, 2.21, 18.01], [2.12, 2.15, 31.21], [-0.03, 0.89, 31.12], [-0.05, 3.4, 31.12], [1.04, 0.27, 28.94], [1.05, 2.76, 28.99], [3.19, 1.52, 28.98], [2.12, 2.14, 26.71], [-0.04, 0.89, 26.71], [-0.04, 3.4, 26.71], [1.04, 0.26, 24.43], [1.03, 2.76, 24.46], [3.21, 1.5, 24.45], [2.14, 2.16, 22.2], [-0.01, 0.9, 22.11], [-0.04, 3.43, 22.14], [1.07, 0.33, 19.79], [1.1, 2.86, 20.08], [3.21, 1.57, 20.08]], "largest_force_eV_per_A": 0.057}, "notes_on_the_results": {"warnings": ["The joined cell has rearranged, moving an atom of Se in Bi₃Se₄ by 2.3 Å, and another search could end elsewhere."]}, "run_times": ["structure search with the learned potential PET-MAD and D3 (25 atoms): 94 s on 16 vCPUs (AMD EPYC).", "r²SCAN+rVV10 relaxation of a slab in our DFT code, 3 runs (7 to 25 atoms): 19 to 53 s each on 16 vCPUs (AMD EPYC).", "r²SCAN+rVV10 single point of a slab in our DFT code, 3 runs (7 to 25 atoms): 14 to 91 s each on 16 vCPUs (AMD EPYC)."]}